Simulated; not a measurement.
{"material": "amorphous Si oxynitride with 19% N", "nominal_atomic_percent": {"N": 12.28, "O": 52.34, "Si": 35.38}, "how_its_cells_were_made": "The learned potential PET-MAD-S 1.6 cooled 6 melts of about 98 atoms (starting temperature 3900 to 4500 K) at 86 to 99 K/ps, with its pressure corrected to DFT's, to 45% of their starting temperature, and then to 300 K in a few ps. VASP, in r²SCAN+rVV10 without spin, then relaxed each glass's atoms and volume at 0 K. Springs kept the hot anions from pairing. So fast a quench leaves more disorder than a real glass has, and the composition may really crystallise or unmix.", "cell": "Number 4 of 6. One cell's values scatter about the glass's.", "atoms_in_the_cell": {"N": 12, "O": 50, "Si": 34}, "structure": {"method": "A learned potential's quench, last relaxed in r²SCAN+rVV10 by our DFT code.", "cubic_cell_side_angstrom": 10.92, "positions_angstrom": {"N": [[2.85, 0.28, 7.79], [6.42, 10.32, 9.32], [8.87, 7.9, 0.8], [10.56, 10.06, 0.93], [7.52, 5.29, 8.16], [9.6, 5.33, 6.78], [9.85, 5.97, 9.56], [2.53, 6.35, 7.88], [6.52, 0.11, 4.46], [9.3, 3.26, 8.54], [5.0, 9.18, 3.98], [3.48, 0.14, 4.95]], "O": [[9.13, 0.91, 7.19], [3.85, 6.76, 5.63], [0.47, 7.89, 10.59], [8.88, 0.76, 9.72], [10.81, 5.54, 4.03], [0.62, 9.89, 8.94], [0.35, 1.46, 8.7], [2.94, 6.61, 10.66], [7.93, 6.54, 3.0], [6.2, 1.25, 7.33], [3.16, 4.4, 9.17], [6.58, 3.63, 1.77], [6.97, 5.96, 0.64], [7.54, 3.2, 6.3], [10.54, 6.0, 1.36], [2.04, 5.81, 2.25], [0.53, 1.63, 0.89], [8.63, 7.82, 7.74], [5.91, 4.12, 10.2], [3.69, 7.79, 1.89], [4.16, 4.58, 4.34], [0.22, 3.85, 10.61], [0.74, 4.28, 8.11], [1.48, 0.35, 2.9], [4.12, 0.87, 2.72], [5.43, 3.83, 7.68], [2.61, 8.84, 6.41], [5.07, 6.23, 8.97], [9.69, 9.48, 5.9], [8.64, 9.85, 2.95], [5.05, 9.88, 6.66], [6.87, 1.66, 0.11], [7.8, 10.33, 0.67], [1.93, 10.3, 0.32], [4.47, 5.23, 1.29], [7.3, 9.81, 6.69], [7.81, 1.51, 2.64], [4.91, 2.54, 5.54], [6.51, 5.74, 5.31], [6.33, 8.26, 1.76], [5.35, 6.67, 3.44], [9.3, 0.76, 4.64], [0.57, 0.25, 6.42], [9.1, 7.13, 5.21], [7.16, 8.2, 5.18], [0.34, 3.73, 2.32], [9.06, 2.98, 0.97], [0.94, 6.87, 5.9], [2.54, 2.55, 4.18], [2.71, 3.88, 6.45]], "Si": [[1.22, 0.24, 8.0], [5.92, 4.72, 0.77], [0.5, 5.31, 2.52], [6.02, 2.69, 6.7], [8.46, 8.59, 6.34], [3.31, 10.33, 6.49], [8.89, 6.29, 8.17], [6.13, 9.56, 5.31], [5.04, 8.08, 2.73], [7.4, 0.28, 10.3], [2.26, 4.61, 7.83], [6.23, 10.63, 7.78], [7.51, 7.17, 1.52], [0.67, 9.5, 10.51], [3.26, 6.33, 1.3], [7.59, 6.7, 4.53], [10.48, 6.12, 5.51], [9.65, 1.58, 8.58], [2.47, 7.25, 6.45], [7.57, 2.42, 1.34], [9.01, 9.56, 1.35], [9.94, 0.17, 6.0], [0.93, 0.17, 1.38], [10.67, 3.02, 0.99], [10.15, 6.94, 0.09], [3.48, 6.03, 9.26], [8.46, 4.09, 7.3], [4.86, 10.9, 3.87], [10.5, 4.34, 9.23], [6.01, 4.89, 8.78], [3.54, 3.34, 5.17], [2.73, 1.01, 3.69], [4.91, 5.91, 4.78], [8.06, 0.32, 3.66]]}}, "density": {"method": "The volume that VASP's r²SCAN+rVV10 gave after the learned potential's quench.", "known_error": "It was 4% from the measured density (root mean square) in 45 oxide glasses and dense films.", "g_per_cm3": 2.45}, "thermal_conductivity": {"method": "Calculated by the harmonic theory of Allen and Feldman, in r²SCAN+rVV10 without spin, by our plane-wave PAW DFT code. That relaxed the cell's atoms again at its volume, to 0.003 eV/Å, and found its force constants by perturbation theory, at 500 eV and Γ. They were interpolated to 4×4×4 wavevectors, with the long-ranged forces of the Born charges. A mode's diffusivity sums its couplings to the others by the heat flux, and we gave that sum's delta function a Gaussian's standard deviation of 1.7 meV, which is four spacings of the lower half of the modes. The modes have Bose–Einstein statistics, and the structure is frozen at every temperature. Anharmonicity, the long free paths of sound waves, any electrons' heat and a film's interfaces are left out.", "known_error": "It usually reads low, and it failed its check on films. For about 55 bulk oxide glasses at room temperature, it gave a median 0.8 of the measured value, and 0.65 to 1.1 for eight in ten. About a quarter of those were measured as diffusivities, which we multiplied by our own heat capacities. For 19 oxide and nitride films the median was 0.8 too, but that range was 0.5 to 1.6, and it predicted the changes between one laboratory's films no better than assuming none. In–Zn and In–Ga–Zn oxides read 0.45 to 0.75, and no oxide of Hf or Zr could be checked. Other temperatures are nearly unchecked, and the cold values can be much lower still, as Si₃N₄'s was at 100 K.", "at_300_k_w_per_m_k": 1.02, "along_x_y_and_z_at_300_k_w_per_m_k": [0.995, 1.0, 1.05], "by_temperature_w_per_m_k": {"100 K": 0.455, "150 K": 0.666, "200 K": 0.819, "250 K": 0.931, "300 K": 1.02, "400 K": 1.13, "500 K": 1.21, "600 K": 1.26}}, "dielectric_response": {"method": "Perturbation theory in r²SCAN+rVV10 by our DFT code, on a shifted 2×2×2 mesh, with the ions' part from the harmonic modes at Γ. One soft mode can dominate that part in a cell.", "known_error": "These weren't themselves checked against measurements. In 356 oxide cells both constants were a median 2% above those of a method in VASP, whose static constant erred by about 25% against measured oxides. That one was 1.6 to 1.8 times too high for five of nine films with much La or Zr, and only 0.4 to 0.6 of the four highest measured constants, those of Nb₂O₅, SrTa₂O₆, LaLuO₃ and a bismuth borate.", "electronic_dielectric_constant": 2.5, "static_dielectric_constant": 4.89, "mean_born_charges_e": {"N": -1.97, "O": -1.71, "Si": 3.2}}, "run_times": ["r²SCAN+rVV10 relaxation, perturbation theory with a field and Allen–Feldman sums in our DFT code (96 atoms): 359 s on 16 vCPUs (AMD EPYC)."]}